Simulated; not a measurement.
{"formula": "C12H12N10O10S2Zn", "space_group": "P-1", "property": "electric field gradients and quadrupole couplings", "method": {"name": "r²SCAN+rVV10", "program": "dft", "known_error": "In our tests on 74 crystals, 83 quadrupole couplings of various elements lay typically 10% from the measured ones, and within 25% four times in five, though small ones can be far off."}, "notes": ["The gradients are for atoms at rest. Vzz is the tensor's principal value of largest size. A coupling is the size of eQVzz/h, for the isotope's tabulated quadrupole moment Q (Stone, IAEA, INDC(NDS)-0833, 2021). A site's number counts its element's sites in the structure's order.", "Our tests had no ²H, and no ¹⁴N in a molecule. Where water or a CH₃, NH₃ or NH₄ group turns, a measured coupling is an average, and can be far smaller.", "The remaining notes are on the crystal's structure and ground state.", "The gap in r²SCAN+rVV10 is typically 20 to 30% too narrow, by our tests."], "caution": "Some of these results are doubtful; see the notes after them.", "values": {"sites": {"Zn": {"Vzz_1e21_V_per_m2": 6.58, "asymmetry": 0.08, "isotope": "67Zn", "quadrupole_coupling_size_MHz": 19.4, "highest_NQR_line_MHz": 5.82}, "C1": {"Vzz_1e21_V_per_m2": -2.42, "asymmetry": 0.1}, "C2": {"Vzz_1e21_V_per_m2": -2.78, "asymmetry": 0.85}, "C3": {"Vzz_1e21_V_per_m2": -2.2, "asymmetry": 0.06}, "C4": {"Vzz_1e21_V_per_m2": -2.76, "asymmetry": 0.18}, "C5": {"Vzz_1e21_V_per_m2": -3.04, "asymmetry": 0.14}, "C6": {"Vzz_1e21_V_per_m2": -3.16, "asymmetry": 0.69}, "O1": {"Vzz_1e21_V_per_m2": 22.6, "asymmetry": 0.76, "isotope": "17O", "quadrupole_coupling_size_MHz": 14.0, "highest_NQR_line_MHz": 3.85}, "O2": {"Vzz_1e21_V_per_m2": -20.7, "asymmetry": 1.0, "isotope": "17O", "quadrupole_coupling_size_MHz": 12.8, "highest_NQR_line_MHz": 3.4}, "O3": {"Vzz_1e21_V_per_m2": 21.2, "asymmetry": 0.94, "isotope": "17O", "quadrupole_coupling_size_MHz": 13.1, "highest_NQR_line_MHz": 3.51}, "O4": {"Vzz_1e21_V_per_m2": 11.0, "asymmetry": 0.12, "isotope": "17O", "quadrupole_coupling_size_MHz": 6.8, "highest_NQR_line_MHz": 2.03}, "O5": {"Vzz_1e21_V_per_m2": 11.5, "asymmetry": 0.05, "isotope": "17O", "quadrupole_coupling_size_MHz": 7.09, "highest_NQR_line_MHz": 2.13}, "N1": {"Vzz_1e21_V_per_m2": -5.88, "asymmetry": 0.24, "Vzz_axis": "at 52° to its shortest bond (to C)", "isotope": "14N", "quadrupole_coupling_size_MHz": 2.9, "highest_NQR_line_MHz": 2.35}, "N2": {"Vzz_1e21_V_per_m2": -5.87, "asymmetry": 0.24, "Vzz_axis": "at 52° to its shortest bond (to C)", "isotope": "14N", "quadrupole_coupling_size_MHz": 2.9, "highest_NQR_line_MHz": 2.35}, "N3": {"Vzz_1e21_V_per_m2": -6.67, "asymmetry": 0.41, "Vzz_axis": "at 89° to its shortest bond (to C)", "isotope": "14N", "quadrupole_coupling_size_MHz": 3.3, "highest_NQR_line_MHz": 2.81}, "N4": {"Vzz_1e21_V_per_m2": 0.61, "asymmetry": 0.33, "Vzz_axis": "along c (towards a neighbouring O)", "isotope": "14N", "quadrupole_coupling_size_MHz": 0.3, "highest_NQR_line_MHz": 0.25}, "N5": {"Vzz_1e21_V_per_m2": -6.62, "asymmetry": 0.41, "Vzz_axis": "at 88° to its shortest bond (to C)", "isotope": "14N", "quadrupole_coupling_size_MHz": 3.27, "highest_NQR_line_MHz": 2.79}, "H1": {"Vzz_1e21_V_per_m2": 2.8, "asymmetry": 0.08, "isotope": "2H", "quadrupole_coupling_size_MHz": 0.194, "highest_NQR_line_MHz": 0.149}, "H2": {"Vzz_1e21_V_per_m2": 2.98, "asymmetry": 0.09, "isotope": "2H", "quadrupole_coupling_size_MHz": 0.206, "highest_NQR_line_MHz": 0.159}, "H3": {"Vzz_1e21_V_per_m2": 2.89, "asymmetry": 0.12, "isotope": "2H", "quadrupole_coupling_size_MHz": 0.199, "highest_NQR_line_MHz": 0.155}, "H4": {"Vzz_1e21_V_per_m2": 2.8, "asymmetry": 0.1, "isotope": "2H", "quadrupole_coupling_size_MHz": 0.193, "highest_NQR_line_MHz": 0.15}, "H5": {"Vzz_1e21_V_per_m2": 2.74, "asymmetry": 0.09, "isotope": "2H", "quadrupole_coupling_size_MHz": 0.189, "highest_NQR_line_MHz": 0.146}, "H6": {"Vzz_1e21_V_per_m2": 2.75, "asymmetry": 0.1, "isotope": "2H", "quadrupole_coupling_size_MHz": 0.19, "highest_NQR_line_MHz": 0.147}, "S": {"Vzz_1e21_V_per_m2": -7.52, "asymmetry": 0.44, "isotope": "33S", "quadrupole_coupling_size_MHz": 12.6, "highest_NQR_line_MHz": 6.51}}}, "structure": {"cell": {"a": 6.534, "b": 8.744, "c": 9.95, "alpha": 64.37, "beta": 77.02, "gamma": 82.52}, "sites": [["Zn", "1a", 0, 0, 0], ["C", "2i", 0.0341, 0.3672, 0.7294], ["C", "2i", 0.1604, 0.5018, 0.6577], ["C", "2i", 0.163, 1.0003, 0.6709], ["C", "2i", 0.2664, 0.7831, 0.8574], ["C", "2i", 0.2701, 0.3131, 0.8686], ["C", "2i", 0.2847, 0.9034, 0.6057], ["O", "2i", 0.2851, 0.9183, 0.0902], ["O", "2i", 0.3224, 0.0732, 0.2052], ["O", "2i", 0.3487, 0.7985, 0.3193], ["O", "2i", 0.3911, 0.3513, 0.4344], ["O", "2i", 0.4047, 0.4773, 0.1538], ["N", "2i", 0.1048, 0.2512, 0.859], ["N", "2i", 0.1526, 0.9243, 0.8263], ["N", "2i", 0.3106, 0.4666, 0.7474], ["N", "2i", 0.319, 0.9314, 0.2064], ["N", "2i", 0.352, 0.7649, 0.7263], ["H", "2i", 0.1042, 0.6551, 0.3008], ["H", "2i", 0.0844, 0.1208, 0.6159], ["H", "2i", 0.1649, 0.6148, 0.5534], ["H", "2i", 0.2956, 0.6934, 0.9674], ["H", "2i", 0.3303, 0.9152, 0.4904], ["H", "2i", 0.3626, 0.2546, 0.9567], ["S", "2i", 0.4985, 0.5971, 0.717]], "relaxed_in": "r²SCAN+rVV10", "starting_structure": "a measured one from the Crystallography Open Database"}, "ground_state": {"method": "r²SCAN+rVV10", "program": "dft", "energy_above_hull_meV_per_atom": 444, "magnetic_order": "none"}, "notes_on_the_results": {"notes": ["By Löwdin's projections, N1's p orbital along the axis of Vzz holds 1.56 electrons, and the two across it 1.21 each on average; N3's p orbital along the axis of Vzz holds 1.54 electrons, and the two across it 1.23 each on average; N5's p orbital along the axis of Vzz holds 1.54 electrons, and the two across it 1.23 each on average. These counts move charge from anions to cations, so they compare only between sites with like neighbours, and to about 0.03 electron. In our tests such counts followed large changes of a gradient, but not always those of about 10%.", "Where the asymmetry is near 1, Vzz's sign and axis say little."]}, "run_times": {"this_property": ["r²SCAN+rVV10 single point with electric field gradients (47 atoms, 80 k-points): 29 s on 16 vCPUs (AMD EPYC).", "r²SCAN+rVV10 single point (47 atoms, 80 k-points): 42 s on 16 vCPUs (AMD EPYC).", "Together these used 19 vCPU-minutes."]}}